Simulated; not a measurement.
{"formula": "Pt6CuAl5", "space_group": "Immm", "property": "Bader charges", "method": {"name": "r²SCAN, with Bader's analysis of the density", "program": "our DFT code", "known_error": "In our tests on over 100 crystals, our DFT code's and VASP's mean charges of an element differed by 0.01 e in the median, and by about 0.3 e at most, in perchlorates, where our DFT code's match a calculation with all the electrons."}, "notes": ["Sites are numbered by element in the order of the structure's list, and are given only where an element's atoms differ by 0.05 e or more.", "A Bader charge is not an oxidation state: in a salt it's usually smaller, and in an alloy it also counts how the atoms share the space.", "Our own script averages the atoms' charges, and gives any maximum of the density on a bond between two like atoms of a non-metal or metalloid to those atoms.", "Electrons between the atoms, as in an electride, count as an atom's unless the density has a maximum there.", "The values leave out spin–orbit coupling."], "values": {"mean_charges_e": {"Pt": -1.82, "Cu": 0.16, "Al": 2.15}, "charges_of_unlike_sites_e": {"Pt1": -1.72, "Pt2": -1.87, "Al1": 2.23, "Al2": 2.08, "Al3": 2.19}, "mean_basin_volumes_Å3": {"Pt": 22.3, "Cu": 11.5, "Al": 5.0}}, "structure": {"cell": {"a": 4.023, "b": 7.077, "c": 11.948}, "sites": [["Pt", "4g", 0, 0.2627, 0], ["Pt", "8l", 0, 0.2285, 0.331], ["Cu", "2b", 0, 0.5, 0.5], ["Al", "2c", 0.5, 0.5, 0], ["Al", "4i", 0, 0, 0.1522], ["Al", "4j", 0.5, 0, 0.3243]], "relaxed_in": "r²SCAN", "starting_structure": "a calculated one from the Alexandria database"}, "ground_state": {"method": "r²SCAN", "program": "our DFT code", "energy_above_hull_meV_per_atom": 56, "magnetic_order": "none"}, "run_times": {"this_property": ["Our DFT code, r²SCAN single point with Bader charges (12 atoms, 540 k-points): 13 s on 16 vCPUs (AMD EPYC)."]}}